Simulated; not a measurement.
{"formula": "La2Au2Ge3", "space_group": "Cmcm", "property": "Bader charges", "method": {"name": "r²SCAN, with Bader's analysis of the density", "program": "our DFT code", "known_error": "In our tests on over 100 crystals, our DFT code's and VASP's mean charges of an element differed by 0.01 e in the median, and by about 0.3 e at most, in perchlorates, where our DFT code's match a calculation with all the electrons."}, "notes": ["Sites are numbered by element in the order of the structure's list, and are given only where an element's atoms differ by 0.05 e or more.", "A Bader charge is not an oxidation state: in a salt it's usually smaller, and in an alloy it also counts how the atoms share the space.", "Our own script averages the atoms' charges, and gives any maximum of the density on a bond between two like atoms of a non-metal or metalloid to those atoms.", "Electrons between the atoms, as in an electride, count as an atom's unless the density has a maximum there.", "The values leave out spin–orbit coupling."], "structure": {"cell": {"a": 4.586, "b": 19.21, "c": 7.12}, "sites": [["La", "4c", 0, 0.0525, 0.25], ["La", "4c", 0, 0.8423, 0.25], ["Au", "8f", 0, 0.3144, 0.5535], ["Ge", "4c", 0, 0.2228, 0.25], ["Ge", "8f", 0, 0.4417, 0.0728]], "relaxed_in": "r²SCAN", "starting_structure": "a calculated one from the Alexandria database"}, "values": {"mean_charges_e": {"La": 1.51, "Au": -0.72, "Ge": -0.53}, "charges_of_unlike_sites_e": {"La1": 1.46, "La2": 1.57, "Ge1": -0.13, "Ge2": -0.73}, "mean_basin_volumes_Å3": {"La": 22.6, "Au": 23.2, "Ge": 21.8}}, "ground_state": {"method": "r²SCAN", "program": "our DFT code", "energy_above_hull_meV_per_atom": 55, "magnetic_order": "none"}, "run_times": {"this_property": ["Our DFT code, r²SCAN single point with Bader charges (14 atoms, 360 k-points): 26 s on 16 vCPUs (Intel Xeon)."]}}